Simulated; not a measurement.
{"formula": "Ta14Pt", "space_group": "P4_2/mnm", "property": "Bader charges", "method": {"name": "r²SCAN, with Bader's analysis of the density", "program": "our DFT code", "known_error": "In our tests on over 100 crystals, our DFT code's and VASP's mean charges of an element differed by 0.01 e in the median, and by about 0.3 e at most, in perchlorates, where our DFT code's match a calculation with all the electrons."}, "notes": ["Sites are numbered by element in the order of the structure's list, and are given only where an element's atoms differ by 0.05 e or more.", "A Bader charge is not an oxidation state: in a salt it's usually smaller, and in an alloy it also counts how the atoms share the space.", "Our own script averages the atoms' charges, and gives any maximum of the density on a bond between two like atoms of a non-metal or metalloid to those atoms.", "Electrons between the atoms, as in an electride, count as an atom's unless the density has a maximum there.", "The values leave out spin–orbit coupling."], "values": {"mean_charges_e": {"Ta": 0.15, "Pt": -2.14}, "charges_of_unlike_sites_e": {"Ta1": 0.49, "Ta2": -0.09, "Ta3": 0.11, "Ta4": 0.27}, "mean_basin_volumes_Å3": {"Ta": 17.8, "Pt": 22.6}}, "structure": {"cell": {"a": 10.135, "c": 5.299}, "sites": [["Ta", "4f", 0.398, 0.398, 0], ["Ta", "8i", 0.0661, 0.7418, 0], ["Ta", "8i", 0.1305, 0.4642, 0], ["Ta", "8j", 0.1838, 0.1838, 0.2528], ["Pt", "2a", 0, 0, 0]], "relaxed_in": "r²SCAN", "starting_structure": "a calculated one from the Alexandria database"}, "ground_state": {"method": "r²SCAN", "program": "our DFT code", "energy_above_hull_meV_per_atom": 11, "magnetic_order": "none"}, "run_times": {"this_property": ["Our DFT code, r²SCAN single point with Bader charges (30 atoms, 160 k-points): 2.3 min on 16 vCPUs (Intel Xeon)."]}}